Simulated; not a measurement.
{"formula": "RhPd5", "space_group": "Cmmm", "property": "orbital make-up of the electronic states", "method": {"name": "r²SCAN, with Löwdin's projections of the states", "program": "our DFT code", "known_error": "In our tests on 61 crystals, our DFT code and VASP agreed within 0.05 eV on a centre and 1 point on a share nine times in ten, but another choice of orbitals often changes a share by 10 to 60% of itself, and typically moves a centre by 0.1 eV, or by 0.3 for an early metal's d and 0.7 for a metal's p."}, "notes": ["Our DFT code projects the states on free atoms' orbitals, made orthogonal by Löwdin's method, and our own script averages over energy, so counts and shares are approximate.", "A shell's centre is the mean energy of the middle 80% of its filled states, over all its element's atoms, and its marks are the means around their 10% and 90% points. Its count includes its share of the bonds, so a formally empty shell has one too.", "Energies are from the Fermi level, and states are counted down to −12 eV. A shell may have gaps between its marks, so its centre is a mean and needn't be a level. Weight in a distant band can pull a mark far out, and the centre too.", "Densities of states are of both spins, and are converged to about 5%, except beside narrow peaks and in dips. Those at the Fermi level are averaged over about 0.1 eV, so beside a steep edge they take in its tail.", "The rest of the states lies in shells that aren't named, such as most elements' outer s, or in no orbital, as between the atoms. Most metals' empty p shells aren't projected on, so their neighbours' counts and shares take in part of that weight.", "The remaining notes are on the crystal's structure and ground state.", "r²SCAN can give a metal moments that are too large, or that the real one lacks, and can choose the wrong order."], "caution": "The crystal's structure or ground state is in some doubt; see the notes after the results.", "values": {"filled_shells": {"Rh 4d": {"electrons_per_atom": 8.1, "centre_eV": -2.51, "lower_mark_eV": -4.9, "upper_mark_eV": -0.4}, "Pd 4d": {"electrons_per_atom": 9.2, "centre_eV": -2.76, "lower_mark_eV": -4.8, "upper_mark_eV": -0.7}}, "states_at_the_fermi_level_per_eV_per_atom": 1.15, "mean_states_per_eV_per_atom_in_ranges_from_the_fermi_level": {"−1.5 to 0 eV": 1.62, "−0.3 to 0 eV": 1.2, "0 to 0.3 eV": 1.03, "0 to 1.5 eV": 0.58}, "shares_at_the_fermi_level_percent": {"Pd 4d": 70, "Rh 4d": 23, "the rest": 7}, "states_at_the_fermi_level_per_eV_per_atom_of_its_element": {"Rh 4d": 1.56, "Pd 4d": 0.97}}, "structure": {"cell": {"a": 3.893, "b": 11.741, "c": 3.9}, "sites": [["Rh", "2a", 0, 0, 0], ["Pd", "2c", 0.5, 0, 0.5], ["Pd", "4i", 0, 0.3357, 0], ["Pd", "4j", 0, 0.1657, 0.5]], "relaxed_in": "r²SCAN", "starting_structure": "a calculated one from the Alexandria database"}, "ground_state": {"method": "r²SCAN", "program": "our DFT code", "energy_above_hull_meV_per_atom": 41, "magnetic_order": "ferromagnetic"}, "notes_on_the_results": {"notes": ["Within 1.5 eV of the Fermi level the density of states, per eV and atom and averaged over about 0.1 eV, is highest (2.05) at −0.50 eV. Within 1.5 eV of the Fermi level it is lowest (0.22) at +1.30 eV.", "The remaining notes are on the crystal's structure and ground state.", "Another structure of this formula, one from Alexandria in space group P4/mmm, lies 17 meV per atom below the crystal.", "The ground state leaves out spin–orbit coupling, which is strong on Rh, and can change or remove the moments, and with them the order and any gap."]}, "run_times": {"this_property": ["Our DFT code, r²SCAN single point with density of states (6 atoms, 900 k-points, 5,508-point k-mesh for the density of states, spin-polarised): 92 s on 16 vCPUs (Intel Xeon)."]}}